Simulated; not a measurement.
{"formula": "Ba2Zn2Sn", "space_group": "Cmmm", "property": "Mössbauer parameters", "of": {"nucleus": "119Sn"}, "method": {"name": "r²SCAN", "program": "dft", "known_error": "In our tests its isomer shifts missed 27 measured ones by 0.12 mm/s on average, and its splittings were typically a quarter off, and too large for tin(II)."}, "notes": ["The parameters are for atoms at rest. Velocities are for the γ ray of 23.87 keV. The splitting has the sign of eQVzz, for the excited level's tabulated quadrupole moment Q of −132 mb (Stone, IAEA, INDC(NDS)-0833, 2021).", "The isomer shift is against CaSnO₃ or SnO₂, from the density at the nucleus by a straight line that is fitted to the measured shifts of 27 sites. How well it ranks similar crystals hasn't been tested.", "Spin–orbit coupling is left out, which can move the gradients at and beside Sn. In our tests it moved some heavy elements' by next to nothing, and Bi's in Bi₂Se₃ by over half."], "structure": {"cell": {"a": 4.861, "b": 15.046, "c": 4.261}, "sites": [["Ba", "4i", 0, 0.1171, 0], ["Zn", "4j", 0, 0.294, 0.5], ["Sn", "2c", 0.5, 0, 0.5]], "relaxed_in": "r²SCAN", "starting_structure": "a calculated one from the Alexandria database"}, "values": {"sites": {"Sn": {"isomer_shift_mm_per_s": 2.11, "quadrupole_splitting_mm_per_s": 1.59, "Vzz_1e21_V_per_m2": -18.8, "asymmetry": 0.35, "Vzz_axis": "along a"}}}, "ground_state": {"method": "r²SCAN", "program": "dft", "energy_above_hull_meV_per_atom": 148, "magnetic_order": "none"}, "notes_on_the_results": {"notes": ["By Löwdin's projections, Sn's valence shell holds 1.48 s and 3.09 p electrons, of which the p orbital along the axis of Vzz holds 1.10 electrons, and the two across it 1.00 each on average. These counts move charge from anions to cations, so they compare only between sites with like neighbours, and to about 0.03 electron. In our tests an imbalance of under 0.2 electron followed the gradient poorly. In a few test crystals an s electron was worth about +3.6 mm/s of shift, and a p electron −0.4."]}, "run_times": {"this_property": ["r²SCAN single point with electric field gradients (5 atoms, 2,496 k-points): 15 s on 16 vCPUs (AMD EPYC).", "r²SCAN single point with electric field gradients (5 atoms, 1,188 k-points): 21 s on 4 vCPUs (AMD EPYC).", "r²SCAN single point (5 atoms, 576 k-points): 13 s on 4 vCPUs (AMD EPYC).", "Together these used 6.3 vCPU-minutes."]}}